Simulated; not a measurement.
{"step": "TiI4* → TiI3* + I*", "covered_by": "CH3*, 10 in the cell, or 7.1 a nm²", "face": "Al₃Ti(110)", "about": "Part of a network of reactions for the thermal atomic layer deposition of Al3Ti on itself. The slab was cut from the crystal at rev-vdW-DF2's lattice (a = 3.833, c = 8.610 Å), and is 8.1 Å thick, with its lowest 57% of atoms held and Al outermost. In rev-vdW-DF2 it had the lowest surface energy of 23 endings of 9 low-index faces that aren't polar, each in its smallest cell, at chemical potentials midway between those of the film's equilibria with its two neighbouring solids. In rev-vdW-DF2's tests of this slab with Cl, CO and an adatom, a finer k-mesh than the energies' moved an energy of adsorption by up to 0.03 eV (1.9%), a wider cell (where the site was the same) by 0.007 eV (0.5%), and more held layers by 0.07 eV (4.5%), where the percentages are of those energies' mean size.", "method": "Plane-wave PAW DFT in our DFT code. rev-vdW-DF2 made the structures and vibrations, from starts that learned potentials proposed, and r²SCAN+rVV10, optB88-vdW and RPBE are single points on those structures. optB88-vdW is close kin to rev-vdW-DF2, so their agreement shows little. RPBE has no dispersion, so it binds large fragments too weakly, to the slab and to each other. A star marks what is adsorbed. Energies are electronic, with no zero-point energy unless they say so. PET-MAD ran with D3 dispersion. The slab is Al66Ti18, with its lowest 48 atoms held, in a cell of 1.40 nm² by 27.5 Å, with a dipole correction. Its k-mesh is 2×2 shifted for structures and 3×3 shifted for energies, which are extrapolated from a Gaussian smearing of 0.2 eV. Each energy had a search for lower electronic states. rev-vdW-DF2's also tested for a magnet, and the other methods have spin only where it found one. In a bond or a structure the slab's atoms are marked (s) and the layer's (l), and z is from the slab's highest atom under the layer alone. Atoms count as bonded within 1.22 times the sum of their covalent radii plus 0.1 Å, and hollows of different stacking aren't told apart. Wavenumbers are with the slab held still, so by the reduced mass the stretch of a bond to one of its atoms is too low, by up to about half where that atom is much the lighter. The layer is held still too, so the stretch of a heavy atom's bond to one of its light atoms can be several times too low. The layer's copies are spectators, and whatever the equation names is added to them. Every structure has that same count, which stay whole on the slab but are arranged anew, and its energy is taken against the layer alone, as its own search arranged it, which needn't be the lowest way. What is added can squeeze the spectators into the rest of a small cell, which can cost more than on a wide face at this coverage. Only a metal atom that is added, bare or in a complex, may bond to spectators, and not if one of its ligands is their like. Any other bond to one counts as another species, and so as another step. Whether such a layer would form, or last at a process's temperature, isn't tested here. Each reactant and product is at its lowest found, in a cell of its own with the whole layer. But TiI4* was sought by landing the free molecule, so a lower form may lie behind a barrier. A path may pass through such a form, and the values still count from the given one.", "the_layer_alone_in_rev-vdW-DF2": {"copies_by_their_bonds": {"C to 1 Al": 10}}, "search": "The learned potential PET-MAD began 18 scans and 40 guesses with the bonds half made, tried tops in 112 further arrangements of the spectators, and refined the lowest. DFT tried 3 of its lowest paths, and a lower one may exist. Moves between sites, of the spectators too, are taken to be faster than the step.", "known_errors": ["Against 15 barriers of small molecules on Ru, Rh, Ir and NiAl, derived from measurements (three are those of functionals that match molecular beams, one of them RPBE), the mean absolute error was 0.41 eV (46% of the mean size) in rev-vdW-DF2, 0.50 (55%) in r²SCAN+rVV10, 0.35 (39%) in optB88-vdW and 0.16 (18%) in RPBE. On average rev-vdW-DF2 put the 7 from the gas 0.56 eV (77%) too low, the 5 splittings on the surface 0.29 eV (31%) too low and the 3 recombinations 0.28 eV (22%) too high. In rev-vdW-DF2, 29 differences between them of over 0.2 eV (0.87 on average) were 58% off, and 86% had the right sign. So rev-vdW-DF2 missed our pass mark (0.2 eV and 25%, with differences under 50% off and 85% right in sign). RPBE met it. Trends between faces are barely tested. No measured case had a halogen, a precursor or a large ligand, or was on Mo or a silicide.", "In all 26 whole reactions that were checked against tabulated enthalpies (of metal halides, carbonyls and RuO₄), all four methods put the way from the gaseous precursor to the film too far uphill, by a mean 1.6 to 1.9 eV a molecule (47% to 57% of the mean size). Their spread doesn't show this error, and how it's shared among the steps is unknown.", "That check is of clean faces. Among spectators only two values were checked, water's binding among O on Ru and CO's barrier to burning among O on Rh (with 0.44 of a layer, against the measured 0.5), and the mean absolute error was 0.18 eV (20% of the mean size) in rev-vdW-DF2, 0.33 (37%) in r²SCAN+rVV10, 0.18 (21%) in optB88-vdW and 0.27 (30%) in RPBE. These are too few for a pass.", "A lower arrangement may exist. A fragment that is no step's reactant has seldom had such a start.", "Of 161 random states and tops on covered faces, a search twice as long from another seed found one lower by over 0.1 eV for 29 (18%), by 1.12 eV at most, and only a higher one for 25. It found one for 1 of the 2 that had none.", "In 14 random cases with no spin in the narrower cells, VASP's r²SCAN+rVV10 gave the saddles' heights over their two ends within 0.008 eV of this program's on average (1.0% of their mean size), and 0.04 eV at worst."], "outcome": "The top is a saddle that was converged on DFT's forces, with a negative curvature along its mode. DFT relaxations from its two sides gave the structures before and after it. Those could stop at 0.05 eV/Å, so either may be a shelf and no true minimum.", "top_above_the_reactants_eV": {"covered": {"rev-vdW-DF2": 2.07, "r²SCAN+rVV10": 1.94, "optB88-vdW": 2.41, "RPBE": 4.39, "range": "2.45 eV, 91% of their mean size (0.47 eV without RPBE)"}, "clean": {"rev-vdW-DF2": 0.09, "r²SCAN+rVV10": 0.04, "optB88-vdW": 0.08, "RPBE": 0.05}}, "top_above_the_free_molecule_eV": {"covered": {"rev-vdW-DF2": 1.63, "r²SCAN+rVV10": 1.48, "optB88-vdW": 1.79, "RPBE": 4.61, "range": "3.13 eV, 132% of their mean size (0.31 eV without RPBE)", "signs": "agree"}, "clean": {"rev-vdW-DF2": -2.35, "r²SCAN+rVV10": -2.63, "optB88-vdW": -2.33, "RPBE": -1.0}}, "rise_of_the_top_from_the_clean_face_eV": {"rev-vdW-DF2": 3.98, "r²SCAN+rVV10": 4.1, "optB88-vdW": 4.12, "RPBE": 5.61, "range": "1.63 eV, 37% of their mean size (0.14 eV without RPBE)", "signs": "agree"}, "rates": {"about": "By transition-state theory, at kT/h over the highest in free energy of the top and the two sides, with no tunnelling, diffusion or count of equivalent paths. Where two fragments meet, a constant is per site, and is to be multiplied by both coverages. The adsorbate's atoms vibrate harmonically on a rigid slab, with imaginary modes and those under 50 cm⁻¹ raised to that, which understates the entropy of what is loosely bound. They leave out the layer's own vibrations and the entropy of its arrangements. The products apart have no energy here, so no rise to them is counted.", "°C": [200, 300, 400], "forward": {"rev-vdW-DF2_zero_point_change_to_the_top_eV": -0.01, "rev-vdW-DF2_prefactor_over_the_top_at_300_°C_per_s": "8.0e+11", "log10_rate_constant_per_s": {"rev-vdW-DF2": [-10.0, -6.2, -3.5], "r²SCAN+rVV10": [-8.7, -5.1, -2.5], "optB88-vdW": [-13.6, -9.1, -6.0], "RPBE": [-34.7, -26.5, -20.8], "range": [26.0, 21.4, 18.3], "range_without_RPBE": [4.9, 4.0, 3.5]}}, "from_the_gas": {"about": "Of an ideal gas that is trapped at every collision, and then either leaves or takes this step, on 15 sites a nm². It assumes a free way to where the path begins, which may be a ready hole in the layer, so the real chance may be orders of magnitude lower.", "collisions_per_site_and_s_at_10_Pa": [3400.0, 3100.0, 2900.0], "log10_chance_per_collision_if_the_way_in_is_free": {"rev-vdW-DF2": [-23.2, -20.0, -17.7], "r²SCAN+rVV10": [-21.6, -18.6, -16.6], "optB88-vdW": [-24.9, -21.4, -18.9], "RPBE": [-55.0, -46.2, -40.0], "range": [33.4, 27.6, 23.4], "range_without_RPBE": [3.3, 2.8, 2.3]}}}, "in_rev-vdW-DF2": {"apart": {"TiI4*": "it lies clear of the slab"}, "along_the_path": {"before": {"eV_against_the_top_on_the_structures_mesh": -1.24, "parting_Ti1–I2_Å": 2.6, "bonded": "I to 1 Al"}, "top": {"eV_against_the_top_on_the_structures_mesh": 0.0, "parting_Ti1–I2_Å": 3.78, "bonded": "I to 1 Al"}, "after": {"eV_against_the_top_on_the_structures_mesh": -0.35, "parting_Ti1–I2_Å": 4.91, "bonded": "Ti to 4 Al and 1 Ti; I to 2 Al and 1 Ti; I to 1 Al"}}, "at_the_top": {"bonds_to_the_slab_Å": {"I2–Al(s)": [2.7]}, "own_bonds_Å": {"Ti1–I3": 2.62, "Ti1–I4": 2.61, "Ti1–I5": 2.61}, "bader_charge_e": "not given, as its basins were doubtful", "work_function_eV": {"the_layer_alone": 4.6, "with_it": 4.91}, "moment_of_the_cell_μB": 0.33, "wavenumbers_cm-1": "26i 23 33 41 44 53 62 73 79 88 97 101 216 227 251", "to_the_nearest_spectators_Å": ["I2–H(l) 2.78", "Ti1–H(l) 2.83", "I2–H(l) 2.85"], "structure_Å": "Ti1 0.00 0.00 2.29; I2 -0.75 -3.69 2.02; I3 0.26 2.33 3.47; I4 2.09 -1.02 3.48; I5 -1.84 -0.73 3.99; Al(s) -1.12 -2.08 -0.12; H(l) 1.92 -3.13 1.48; H(l) -2.49 1.30 1.94; H(l) -3.60 -3.65 2.08"}}, "notes": ["TiI4* is bound differently on the clean face (Ti to 4 Al and 1 Ti; I to 1 Al (×4)), so the two faces' values are of unlike states.", "The two faces' tops are bound in unlike ways, so their difference includes a change of path.", "In RPBE the reactant lies above the free molecule at this structure, so barriers and rates from that state mean little there."], "doubts": ["Some of these results are doubtful; see the notes after them."], "notes_on_the_results": {"doubts": ["TiI4* on the clean face has a moment in r²SCAN+rVV10 that differs from rev-vdW-DF2's by over 2 μB, so that energy may include the slab's own magnetism.", "The layer itself may not last. In rev-vdW-DF2 a structure of it in which one of the slab's atoms left its site lay 0.38 eV lower, and was set aside.", "The clean face's top has a moment in r²SCAN+rVV10 that differs from rev-vdW-DF2's by over 2 μB, so that energy may include the slab's own magnetism."]}, "run_times": ["a search for a fragment's layers with the learned potential PET-MAD (172 atoms): 10,396 s on 16 vCPUs (AMD EPYC).", "anneals by molecular dynamics, and relaxations with a learned potential, and not DFT (124 atoms): 43 s on one shared H100.", "relaxations with a learned potential, and not DFT (124 atoms): 2 s on one shared H100.", "rev-vdW-DF2 relaxation of a slab in our DFT code, 5 runs (124 atoms): 133 to 323 s each on 16 vCPUs (AMD EPYC).", "rev-vdW-DF2 single point on a slab in our DFT code, with a search for lower electronic states, 6 runs (124 to 129 atoms): 28 to 525 s each on 16 vCPUs (AMD EPYC, Intel Xeon).", "a search for a fragment's poses with the learned potential PET-MAD (89 atoms): 531 s on 16 vCPUs (AMD EPYC).", "a search for a step's saddles with the learned potential PET-MAD, 2 runs (89 to 129 atoms): 489 to 2,429 s each on 16 vCPUs (Intel Xeon).", "a search for a fragment's poses among spectators with the learned potential PET-MAD (129 atoms): 990 s on 16 vCPUs (AMD EPYC).", "rev-vdW-DF2 search for a saddle and its ends in our DFT code, with the learned potential PET-MAD choosing the steps (129 atoms): 1,982 s on 16 vCPUs (AMD EPYC).", "r²SCAN+rVV10 single point on a slab in our DFT code, with a search for lower electronic states, 2 runs (124 atoms): 123 to 126 s each on 16 vCPUs (AMD EPYC).", "optB88-vdW single point on a slab in our DFT code, with a search for lower electronic states, 2 runs (124 atoms): 51 to 75 s each on 16 vCPUs (AMD EPYC, Intel Xeon).", "RPBE single point on a slab in our DFT code, with a search for lower electronic states, 2 runs (124 atoms): 42 s each on 16 vCPUs (AMD EPYC).", "r²SCAN+rVV10 single point on a slab in our DFT code, with a search for lower electronic states (129 atoms): 1,300 s on 32 vCPUs (Intel Xeon).", "optB88-vdW single point on a slab in our DFT code, with a search for lower electronic states (129 atoms): 117 s on 32 vCPUs (AMD EPYC).", "RPBE single point on a slab in our DFT code, with a search for lower electronic states (129 atoms): 86 s on 32 vCPUs (AMD EPYC).", "rev-vdW-DF2 force constants of an adsorbate by finite differences in our DFT code (129 atoms): 358 s on 16 vCPUs (AMD EPYC)."]}